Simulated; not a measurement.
{"formula": "TeO3", "space_group": "R-3c", "property": "Seebeck coefficient against doping and temperature", "of": {"carriers": "holes"}, "method": {"name": "Boltzmann equation at a constant relaxation time, on HSE06's bands with spin–orbit coupling, as our own script fitted them to its levels and r²SCAN's", "program": "The DFT code and BoltzTraP2 26.3.1", "known_error": "In our only tests with gaps over 1 eV in r²SCAN, on three oxides and TiCoSb, whose gaps reach 2.2 eV, it fell short of all 14 measured coefficients, typically by a third."}, "notes": ["BoltzTraP2 interpolated the bands from 126 k-points that symmetry leaves distinct, and misses further points near the edges by about 1 meV.", "Each mass is that of one parabolic band with as many holes and the same conductivity or Seebeck coefficient.", "The values without an axis are for grains of all orientations side by side.", "While one sign of carrier conducts, the coefficient depends on how the relaxation time changes with energy, and not on its length. The second set of values has scattering in proportion to the density of states, which in doped crystals missed measurements by more, nearly always falling short, and sometimes had the wrong sign.", "Doping only moves the Fermi level in the static crystal's bands, which is crude at 10²¹ per cm³. Phonon drag and polarons are left out, and whether the crystal can be so doped or so heated isn't calculated.", "The remaining notes are on the crystal's structure and ground state.", "The gap in r²SCAN is typically 20 to 30% too narrow, by our tests."], "caution": "Some of these results are doubtful; see the notes after them.", "structure": {"cell": {"a": 4.945, "c": 13.079}, "sites": [["Te", "6b", 0, 0, 0], ["O", "18e", 0.3644, 0, 0.25]], "relaxed_in": "r²SCAN", "starting_structure": "a measured one from the Crystallography Open Database"}, "values": {"net_doping_per_cm3": [1e+18, 1e+19, 1e+20, 1e+21], "seebeck_coefficient_microvolt_per_K": {"300 K": [754, 555, 357, 162], "600 K": [822, 624, 426, 229], "900 K": [862, 664, 465, 268]}, "seebeck_coefficient_with_scattering_by_density_of_states_microvolt_per_K": {"300 K": [740, 541, 343, 144], "600 K": [791, 593, 394, 195], "900 K": [822, 624, 425, 227]}, "seebeck_coefficient_by_axis_microvolt_per_K": {"a": {"300 K": [755, 557, 359, 164], "600 K": [824, 626, 428, 231], "900 K": [863, 665, 467, 269]}, "c": {"300 K": [751, 553, 354, 158], "600 K": [820, 621, 423, 227], "900 K": [860, 662, 464, 267]}}, "conductivity_over_relaxation_time_1e18_per_ohm_m_s": {"300 K": [0.0081, 0.081, 0.81, 8.3], "600 K": [0.008, 0.08, 0.8, 8.0], "900 K": [0.0072, 0.072, 0.72, 7.1]}, "conductivity_over_relaxation_time_by_axis_1e18_per_ohm_m_s": {"a": {"300 K": [0.0068, 0.068, 0.68, 7.0], "600 K": [0.0068, 0.068, 0.68, 6.8], "900 K": [0.0062, 0.062, 0.62, 6.1]}, "c": {"300 K": [0.011, 0.11, 1.1, 11], "600 K": [0.01, 0.1, 1.0, 10], "900 K": [0.0093, 0.093, 0.93, 9.1]}}, "fermi_level_below_the_valence_band_top_eV": {"300 K": [-0.17, -0.11, -0.05, 0.02], "600 K": [-0.38, -0.26, -0.14, -0.01], "900 K": [-0.62, -0.44, -0.26, -0.07]}, "conductivity_mass_in_electron_masses": {"300 K": [3.5, 3.5, 3.5, 3.4], "600 K": [3.5, 3.5, 3.5, 3.5], "900 K": [3.9, 3.9, 3.9, 4.0]}, "seebeck_mass_in_electron_masses": {"300 K": [7.5, 7.5, 7.4, 6.8], "600 K": [6.4, 6.4, 6.4, 6.2], "900 K": [5.8, 5.8, 5.8, 5.7]}, "highest_power_factor_over_relaxation_time_1e10_W_per_m_K2_s": {"300 K": 22, "600 K": 42, "900 K": 51}, "doping_at_that_power_factor_per_cm3": {"300 K": 1e+21, "600 K": 1e+21, "900 K": 1e+21}, "seebeck_coefficient_at_that_power_factor_microvolt_per_K": {"300 K": 162, "600 K": 229, "900 K": 268}, "gap_of_these_bands_eV": 2.94}, "ground_state": {"method": "r²SCAN", "program": "dft", "energy_above_hull_meV_per_atom": 0, "magnetic_order": "none"}, "notes_on_the_results": {"notes": ["The bands are r²SCAN's, corrected by a fit to HSE06's own levels at 56 k-points. Near the edges the fit misses a point that is left out of it by about 5 meV, on average.", "The bands have a gap of 2.93 eV, against a gap of 1.97 eV in r²SCAN with spin–orbit coupling.", "Within 0.3 eV of their top, the valence bands have maxima at Γ (one valley), at Γ (one valley, 0.03 eV lower) and at the zone-boundary point k = (0, 0.5, 1) (3 valleys, 0.19 eV lower). Here k is in the reciprocal axes of the conventional cell. Valleys with a barrier of under 15 meV between them count as one.", "The highest power factor is sought among the dopings of 10¹⁷ to 10²¹ per cm³ that give the coefficient the carriers' own sign, and leave the Fermi level within 0.5 eV of the gap. At 300, 600 and 900 K it is still rising at one of those limits."]}, "run_times": {"this_property": ["r²SCAN+SOC single point with band energies, 2 runs (8 atoms, 100 k-points): 18 s (bands at 49 k-points) and 18 s (bands at 81 k-points) on 16 vCPUs (Intel Xeon).", "r²SCAN+SOC single point with band energies, 3 runs (8 atoms, 100 k-points): from 11 s (bands at 13 k-points) to 21 s (bands at 18 k-points) on 4 vCPUs, summing to 50 s.", "Gaussian-process model of a hybrid's correction to the bands, 3 runs: 1 to 2 s each on 4 vCPUs (Intel Xeon), summing to 5 s.", "HSE06+SOC single point with band energies, 2 runs (8 atoms, 4×4×4 k-mesh, light settings): 3.5 min (bands at 19 k-points) and 4.3 min (bands at 24 k-points) on 16 vCPUs.", "BoltzTraP2, band interpolation and Boltzmann transport (8 atoms, 8 bands, 126 irreducible k-points): 11 s on 4 vCPUs (Intel Xeon).", "BoltzTraP2, band interpolation and search for valleys (8 atoms, 8 bands, 126 irreducible k-points): 3 s on 4 vCPUs (Intel Xeon).", "Together these used 2.3 vCPU-hours."]}}